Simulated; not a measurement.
{"formula": "(NH4)2SrFe(CN)6", "space_group": "P2_1/c", "property": "refractive index and optical absorption", "method": {"name": "r²SCAN+rVV10 by independent particles, moved to HSE06's gap, without excitons, local fields, phonons or spin–orbit coupling", "program": "dft"}, "notes": ["The onsets share the error of HSE06's gap. In our tests on eight compounds of Cr, Fe, Co or Ni without moments, HSE06's gap was always wider than the measured one, by 0.5 to 2.3 eV, about as much as it lay above plain r²SCAN's.", "Coordinates of k are in the reciprocal axes of the conventional cell.", "The remaining notes are on the crystal's structure and ground state.", "The gap in r²SCAN+rVV10 is typically 20 to 30% too narrow, by our tests."], "caution": "Some of these results are doubtful; see the notes after them.", "values": {"refractive_index_at_long_wavelengths": 1.7, "electronic_permittivity": 2.88, "refractive_index_at_589_nm": 1.72, "refractive_index_at_589_nm_by_polarisation": {"along b": 1.72, "perpendicular to the ab plane": 1.73, "along a": 1.73}, "birefringence_at_long_wavelengths": 0.014, "birefringence_at_589_nm": 0.016, "abbe_number": 36, "onset_of_direct_absorption_at_1_per_μm_eV": 5.96, "onset_above_band_gap_eV": 0.05, "onset_of_direct_absorption_at_10_per_μm_eV": 6.03, "direct_absorption_at_589_nm_per_μm": 0, "efficiency_of_an_ideal_solar_cell_0.5_μm_thick_by_direct_absorption_percent": 0.0}, "structure": {"cell": {"a": 7.386, "b": 7.401, "c": 13.087, "beta": 124.45}, "sites": [["Sr", "2a", 0, 0, 0], ["Fe", "2d", 0.5, 0, 0.5], ["C", "4e", 0.2775, 0.0268, 0.3326], ["C", "4e", 0.305, 0.6179, 0.0265], ["C", "4e", 0.4167, 0.2207, 0.5322], ["N", "4e", 0.1352, 0.0502, 0.2281], ["N", "4e", 0.1843, 0.6867, 0.0458], ["N", "4e", 0.238, 0.0369, 0.7499], ["N", "4e", 0.3627, 0.1423, 0.0523], ["H", "4e", 0.1174, 0.0003, 0.7627], ["H", "4e", 0.2075, 0.5255, 0.171], ["H", "4e", 0.2333, 0.1748, 0.7408], ["H", "4e", 0.389, -0.0058, 0.8254]], "relaxed_in": "r²SCAN+rVV10", "starting_structure": "a measured one from the Crystallography Open Database"}, "ground_state": {"method": "r²SCAN+rVV10", "program": "dft", "energy_above_hull_meV_per_atom": 107, "magnetic_order": "none"}, "notes_on_the_results": {"notes": ["The shift to HSE06's gap, of 1.23 eV, is probably set by d or f levels. It would then be false for the other transitions, and this spectrum far from the real one.", "Every transition is moved up by 1.23 eV, which makes the least direct gap 5.96 eV, as in HSE06. The band gap in HSE06 is 5.91 eV, and without phonons nothing is absorbed between the two.", "The transition across r²SCAN+rVV10's least direct gap, at a point near k = (0.5, 0.25, −1), is weak: its Kane energy 2|p|²/m is 0.40 eV, as a mean over polarisations. That is summed over the 2 transitions within about 0.03 eV of the lowest. The first transition at that point whose mean Kane energy is 1 eV or more lies 0.53 eV higher. But absorption is strong just above that gap, so the transition across the least direct gap doesn't describe the edge.", "The polarisations' onsets lie close together: their spread, from where one reaches 1 per μm to where all do, is 0.03 eV.", "Up to 13 eV, the mean ε₂, smoothed, has peaks of 4.1 at 7.1 eV, 5.6 at 8.5 eV, 4.3 at 9.4 eV and 3.1 at 12.5 eV.", "If this gap lies between the filled and the empty d levels of Fe, HSE06 may overstate it, since in pyrite it sets such levels over 1 eV farther apart than GW does (Zhang and Jiang, 2021, Front. Chem. 9, 747972). The onsets would then be too high, and the index too low."], "on_the_method": {"known_error": "In our test on pyrite, in which so large a shift was set by d levels, this method put the edge of absorption over 1 eV too high."}}, "run_times": {"this_property": ["HSE06 single point with band energies (48 atoms, 8 k-points, bands at 6 k-points): 50 s on 16 vCPUs (AMD EPYC).", "r²SCAN+rVV10 single point with independent-particle optics, 2 runs (48 atoms, 36 k-points): 29 s (1 k-point for the optics, 105 empty bands) and 4.3 min (152 empty bands) on 16 vCPUs (AMD EPYC).", "Together these used 89 vCPU-minutes."]}}